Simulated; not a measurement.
{"formula": "LaFe2SnO6", "space_group": "P1", "property": "band gap and magnetic moments under pressure", "method": {"name": "r²SCAN+U (U = 2.5 eV on Fe), from cells of slightly less and more volume with the shape and atoms relaxed, at 0 K", "program": "dft", "known_error": "In our tests of r²SCAN on nine mostly stiff crystals without moments, the gap's dE/d ln V was on average 1.0 eV from the measured one and its dE/dP 7 meV per GPa, though a soft crystal's error per GPa can be many times that, and those tests say nothing of a magnet's slopes."}, "notes": ["The slopes leave out spin–orbit coupling, which can change them.", "The remaining notes are on the crystal's structure and ground state.", "In our tests on oxides, the gap in r²SCAN with a U missed measured ones by 0.5 eV on average, and was about as often too wide as too narrow.", "r²SCAN+U can choose the wrong magnetic order, or give one to a crystal that really has none."], "caution": "The crystal's structure or ground state is in some doubt; see the notes after the results.", "structure": {"cell": {"a": 5.412, "b": 5.415, "c": 5.744, "alpha": 116.78, "beta": 91.15, "gamma": 119.84}, "sites": [["La", "1a", 0, 0, 0], ["Fe", "1a", 0.2243, 0.4511, 0.6675], ["Fe", "1a", 0.7428, 0.4782, 0.1989], ["Sn", "1a", 0.5261, 0.0558, 0.572], ["O", "1a", 0.1273, 0.5861, 0.397], ["O", "1a", 0.3912, 0.3307, 0.8762], ["O", "1a", 0.4425, 0.2806, 0.4021], ["O", "1a", 0.5481, 0.9327, 0.8683], ["O", "1a", 0.8255, 0.967, 0.4013], ["O", "1a", 0.9435, 0.4932, 0.8649]], "relaxed_in": "r²SCAN+U (U = 2.5 eV on Fe)", "starting_structure": "a calculated one from the Alexandria database"}, "values": {"gap_slope_with_pressure_meV_per_GPa": -26.3, "gap_slope_with_log_volume_eV": 3.69, "least_direct_gap_slope_with_log_volume_eV": 3.23, "log_moment_slope_with_log_volume": 0.15, "hydrostatic_bulk_modulus_GPa": 140}, "ground_state": {"method": "r²SCAN+U", "program": "dft", "energy_above_hull_meV_per_atom": 86, "band_gap_eV": 1.27, "band_gap_with_spin_orbit_eV": 1.27, "magnetic_order": "ferrimagnetic"}, "notes_on_the_results": {"notes": ["With 2% less and more volume (steps of 0.02 in ln V), and the shape and atoms relaxed, in the same magnetic order, the pressure changes by +2.93 and −2.69 GPa, which is a bulk modulus of 140 GPa. Each 1% of volume changes a by 0.20%, b by 0.25% and c by 0.47%, and the angles too.", "The r²SCAN+U gap changes by −72 meV when squeezed and by +75 meV when stretched, so dE/d ln V is 3.69 eV and dE/dP is −26.3 meV per GPa.", "The least direct gap changes by −65 meV when squeezed and by +64 meV when stretched, so its dE/d ln V is 3.23 eV and its dE/dP is −23.0 meV per GPa.", "The integral of the spin density's size, which is 0.85 μB per atom, changes by −0.30% when squeezed and by +0.29% when stretched, so d ln m/d ln V is 0.15. The net moment doesn't change.", "The remaining notes are on the crystal's structure and ground state.", "The lowest calculated mixture of competing phases rests on the fitted energy of Fe, with which that metal's compounds are usually off by 0.1 eV for each of its atoms, and seldom by over 0.3. Alloys and other metal-rich compounds of Fe are left out in r²SCAN+U, and one of them might lower the mixture."]}, "run_times": {"this_property": ["r²SCAN+U relaxation in a fixed cell, 9 runs (10 atoms, 7×7×7 k-mesh, spin-polarised): from 93 s (3 steps) to 7.8 min (6 steps) on 16 vCPUs (Intel Xeon), summing to 33 min.", "r²SCAN+U single point with band energies, 3 runs (10 atoms, 7×7×7 k-mesh, spin-polarised): from 56 s (bands at 126 k-points) to 85 s (bands at 132 k-points) on 16 vCPUs (Intel Xeon), summing to 3.3 min.", "Together these used 9.6 vCPU-hours."]}}